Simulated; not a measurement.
{"what": "Modifying a surface, as before an etch: added Cl, on bare NbN(100)", "coverage": "8 Cl atoms in the cell, which is 10.3 per nm², or 1 for each (1×1) cell of the unreconstructed face", "series": "The coverage changes, through 1, 2, 4, 6, 8, 12 and 16 in the cell.", "method": "Plane-wave PAW DFT in our DFT code, with a smooth cutoff centred on 570 eV, a shifted 4×4 mesh, a dipole correction, and Gaussian smearing of 0.2 eV, extrapolated to zero. Slabs and gases were relaxed in r²SCAN+rVV10. RPBE and rev-vdW-DF2 are single points on the r²SCAN+rVV10 structures and lattice, and of those only rev-vdW-DF2 has dispersion. The cell keeps the untreated lattice, so a modified layer can be strained. Energies have no zero-point, thermal or spin–orbit terms, and none is a barrier. Each slab's energy had a search for lower electronic states, spin-polarised ones included. Each gas is the lowest of a few shapes, in each functional's own lowest spin, which needn't be the measured ground state.", "starting_surface": "Nb₃₂N₃₂, over 77.5 Å². The slab was cut from the bulk crystal, with 4 atomic layers. The lowest 2 are held at the bulk's places.", "search": "Basin hopping with short anneals, on the learned potentials PET-MAD-XS and PET-MAD-S (1.6), which have no spin, tried 14,152 structures, with the added atoms on the surface, in its bonds and beneath it. From the lowest, 200 more were tried on another learned potential. The lowest structures on like materials and with other added elements were also tried here, first on a learned potential. The structure shown was missed by this coverage's own search, and made from the lowest with another element in the added one's place. The surface's own atoms could move, but none was added or lost. A structure didn't count if a molecule had come off, if two like added atoms had bonded, if one lay among the held atoms, or if it stood over 6 Å above the starting top. DFT calculated 21 of them and relaxed 18, with PET-MAD-S choosing the optimiser's steps. DFT ranked them without spin, apart from the few that had a search for lower states, and then tried 16 of the others again with spin. The lowest in this cell needn't be the real surface's form, nor one that it can reach.", "known_errors": "This surface's values haven't been checked against measurements. On elemental metals, r²SCAN+rVV10 overbound 14 measured adatoms by a mean 12% of their bonds (0.41 eV), and RPBE erred by 5%. Against nine measured enthalpies of reactions among main-group gases, the bare electronic energies were off by a mean 2% (0.16 eV) in r²SCAN+rVV10, 8% in RPBE, 5% in rev-vdW-DF2 and 2% in HSE06. Against four of tungsten's fluorides, which also lack spin–orbit coupling, r²SCAN+rVV10 overbound by a mean 7% (0.9 eV). Removal energies haven't been checked against measurements, and aren't etch rates. They can jump by several eV between coverages, with how well the hole heals. Of about 1,600 whose remaining atoms another calculation also reached, a fifth were over 10% lower with the rest in its lowest known form. RPBE's removal energies can be far below the others'. In one test each on Si, TiN and HfO₂, relaxing the slabs in RPBE at its own volume raised them by 1, 5 and 19% (up to 0.65 eV), which closed under a fifth of that difference. A second search, twice as hard and from another seed, ended over 0.05 eV a cell above or below the first in 3 of 78 plain overlayers, and in 33 of 76 rebuilt layers. Those 33 differed by a median 3% of the mean reaction energy (0.04 eV), and four by over 10%. On the same structures and one k-point, VASP differed from our DFT code by a mean 0.7% in both 173 reaction energies (0.01 eV) and 100 removal energies (0.03 eV). Lower structures can still have been missed. A rebuilt layer's shift of levels depends on the structure that its search ended in, which all the methods share. In 76 such layers a second search moved it by a mean 22% (0.24 eV) in r²SCAN+rVV10, and by up to 2 eV, with a change of sign. It moved 78 plain overlayers' shifts by a mean 4%, and seven of those by 0.05 to 0.5 eV.", "doubts": ["Some of these results are doubtful; see the notes after them."], "lowest_structure_in_r²SCAN+rVV10": "Back bonds broken in the cell: 5. Added atoms that lie beneath a neighbour: 0. Atoms other than H, N, O, S and halogens that lie over 1.2 Å from the starting places that they best match: 1 Nb (up to 5.4 Å; 1 lifted by over 1.5 Å, and at most 2.5). New bonds among the surface's own atoms: 1 Nb–N.", "reaction_energies_eV (negative is downhill)": [{"reaction": "1/2 Cl₂(g) → Cl(surface)", "mean_from_the_starting_surface": {"r²SCAN+rVV10": -2.29, "RPBE": -1.63, "rev-vdW-DF2": -2.05}, "methods_on_its_sign": "they agree", "mean_from_6_to_8_in_the_cell": {"r²SCAN+rVV10": -1.86, "RPBE": -1.27, "rev-vdW-DF2": -1.57}}, {"reaction": "Cl(g) → Cl(surface)", "mean_from_the_starting_surface": {"r²SCAN+rVV10": -3.6, "RPBE": -2.92, "rev-vdW-DF2": -3.46}, "methods_on_its_sign": "they agree"}, {"reaction": "HCl(g) → Cl(surface) + 1/2 H₂(g)", "mean_from_the_starting_surface": {"r²SCAN+rVV10": -1.33, "RPBE": -0.72, "rev-vdW-DF2": -1.19}, "methods_on_its_sign": "they agree"}], "taking_off_an_atom": {"about": "The energy to take one atom of the surface into the gas, alone or with ligands from within 5 Å. PET-MAD-S ranked up to 12 unlike atoms that have enough within that reach, mostly with only their own and the nearest others, and DFT relaxed what the easiest of those left behind. That had no further search, so each value is an upper bound on its reaction's energy in this cell. A lone atom was taken from a modified site. Bonds and moves are net changes, since a like atom can drop into the hole. Only these products were tried.", "from_this_surface": [{"leaves_as": "NbCl(g)", "its_unpaired_electrons_in_r²SCAN+rVV10": 4, "energy_eV": {"r²SCAN+rVV10": 7.02, "RPBE": 5.44, "rev-vdW-DF2": 7.51}, "methods_on_the_sign": "they agree", "bonds_cut": {"Nb–N": 5, "Nb–Cl": 2}, "net_bonds_gained_by_the_rest": {"Nb–N": -1}, "its_ligands": "It had 1 of its 1 ligand, but by the net change it left 1 of those behind, and took 1 from other atoms.", "atoms_tried": 8, "largest_move_of_the_rest_Å": 0.46}, {"leaves_as": "NbCl₅(g)", "its_unpaired_electrons_in_r²SCAN+rVV10": 0, "energy_eV": {"r²SCAN+rVV10": 3.83, "RPBE": 0.68, "rev-vdW-DF2": 3.52}, "methods_on_the_sign": "they agree", "bonds_cut": {"Nb–N": 1, "Nb–Cl": 4}, "its_ligands": "It had 5 of its 5 ligands already.", "atoms_tried": 8, "largest_move_of_the_rest_Å": 0.54, "with_the_rest_in_its_lowest_known_form": {"about": "Another calculation reached a lower structure of the remaining atoms, by taking NbCl off the surface with added Cl (4 in the cell). Getting there from this one may take several hops, which weren't calculated.", "energy_eV": {"r²SCAN+rVV10": 3.51, "RPBE": 0.42, "rev-vdW-DF2": 3.26}}}], "from_the_starting_surface": [{"leaves_as": "Nb(g)", "its_unpaired_electrons_in_r²SCAN+rVV10": 5, "energy_eV": {"r²SCAN+rVV10": 8.64, "RPBE": 7.92, "rev-vdW-DF2": 9.38}, "methods_on_the_sign": "they agree", "bonds_cut": {"Nb–N": 5}, "atoms_tried": 1, "largest_move_of_the_rest_Å": 0.2}]}, "the_modified_layer": {"about": "All in r²SCAN+rVV10, as means over each group. For the surface's own atoms, two numbers are the values before and after the modification. Bonds are judged by distance. A back bond joins two of the starting surface's atoms, other than H and terminal groups, and counts as broken once it's 25% longer or another atom has gone into it. ICOHP (more negative for a stronger covalent bond, and not a bond energy) and the bond order ICOBI come from our DFT code's own, still provisional projection, and compare only between bonds of the same elements. Bader's charges are left out where their basins are in doubt. Löwdin's depend on the projection, and show only trends.", "added_atoms": [{"atoms": "4 Cl, bonded to 2 Nb", "height_over_those_Å": 1.32, "Bader_charge_e": -0.55, "Löwdin_charge_e": -0.14, "Cl–Nb": {"length_Å": 2.456, "range_Å": [2.37, 2.51], "ICOHP_eV": -3.42, "ICOBI": 0.55}}, {"atoms": "4 Cl, bonded to 1 Nb", "height_over_those_Å": 2.32, "Bader_charge_e": -0.51, "Löwdin_charge_e": -0.24, "Cl–Nb": {"length_Å": 2.326, "range_Å": [2.29, 2.35], "ICOHP_eV": -5.08, "ICOBI": 0.9}}], "lowest_and_highest_added_atom_over_the_starting_top_Å": [2.19, 4.5], "mean_distance_to_the_nearest_like_added_atom_Å": {"Cl": 3.1}, "the_surface's_atoms": [{"atoms": "7 Nb, bonded to 1 Cl of the added atoms", "rise_Å": 0.18, "Bader_charge_e": [1.81, 2.02], "change_of_Löwdin_charge_e": 0.07, "back_bonds_an_atom": {"before": 5.0, "kept": 5.0}, "kept_back_bonds": {"to": "N", "length_Å": [2.19, 2.208], "ICOHP_eV": [-3.76, -3.61], "ICOBI": [0.57, 0.524]}}, {"atoms": "1 lifted Nb, bonded to 5 Cl of the added atoms", "rise_Å": 2.46, "Bader_charge_e": [1.81, 2.15], "change_of_Löwdin_charge_e": 0.07, "back_bonds_an_atom": {"before": 5.0, "kept": 0.0, "broken": 5.0, "new": {"N": 1.0}}}], "broken_back_bonds_in_the_cell": 5}, "levels_eV": {"work_function_before_and_after": {"r²SCAN+rVV10": [3.18, 6.05], "RPBE": [3.0, 5.82], "rev-vdW-DF2": [3.56, 6.08]}, "its_change": {"r²SCAN+rVV10": 2.87, "RPBE": 2.81, "rev-vdW-DF2": 2.52}}, "other_structures": {"others_that_r²SCAN+rVV10_relaxed_to_within_0.01_to_0.2_eV_a_cell": 0, "some_with_other_sites_or_bonds (which needn't be the next lowest)": [{"r²SCAN+rVV10_energy_above_this_one_eV_a_cell": 0.25, "added_atoms": "5 Cl bonded to 1 Nb; 3 Cl bonded to 2 Nb. Broken bonds of the surface's own: 4."}, {"r²SCAN+rVV10_energy_above_this_one_eV_a_cell": 0.58, "added_atoms": "8 Cl bonded to 1 Nb. Broken bonds of the surface's own: 0."}, {"r²SCAN+rVV10_energy_above_this_one_eV_a_cell": 0.61, "added_atoms": "5 Cl bonded to 2 Nb; 3 Cl bonded to 1 Nb. Broken bonds of the surface's own: 5."}]}, "structure": {"about": "Relaxed in r²SCAN+rVV10, in Cartesian Å, and without its 32 deepest atoms.", "cell": [[8.805, 0.0, 0.0], [0.0, 8.805, 0.0], [0.0, 0.0, 26.0]], "added": ["Cl 4.38 2.23 13.26", "Cl 4.36 4.73 11.13", "Cl 6.83 2.56 11.07", "Cl 4.46 8.72 11.04", "Cl 8.77 0.09 11.03", "Cl 1.98 2.48 11.03", "Cl 6.90 6.39 11.02", "Cl 1.90 6.43 10.95"], "others": ["Nb 4.41 2.37 10.91", "N 4.40 2.16 8.81", "Nb 8.77 0.01 8.74", "Nb 4.36 4.44 8.71", "Nb 6.80 6.49 8.70", "N 6.63 8.78 8.64", "N 2.18 0.01 8.62", "Nb 2.01 6.65 8.62", "N 6.56 4.45 8.59", "N 8.79 6.62 8.58", "N 4.42 6.56 8.58", "Nb 6.72 2.39 8.57", "N 8.78 2.18 8.55", "Nb 2.02 2.19 8.54", "Nb 4.52 8.63 8.54", "N 2.32 4.39 8.47", "Nb 4.52 2.27 6.74", "Nb 6.45 8.74 6.51", "Nb 6.66 4.30 6.51", "N 8.68 0.08 6.48", "Nb 4.50 6.77 6.47", "Nb 2.06 4.33 6.46", "Nb 0.08 2.30 6.46", "Nb 2.08 8.72 6.46", "N 6.67 6.54 6.45", "N 4.42 4.44 6.45", "Nb 0.12 6.69 6.44", "N 8.77 4.48 6.41", "N 2.32 6.52 6.41", "N 2.32 2.15 6.39", "N 4.26 0.14 6.37", "N 6.68 2.11 6.36"]}, "second_code": {"method": "r²SCAN+rVV10 single points on the same structures, in our DFT code and in VASP (600 eV), in eV. Both use one k-point, so they compare the codes and aren't converged values.", "1/2 Cl₂(g) → Cl(surface)": {"our DFT code": -2.29, "VASP": -2.28}}, "notes_on_the_results": {"doubts": ["In r²SCAN+rVV10 the work function of the slab's held back has moved by -0.28 eV (8%), so the slab is thin for this layer."]}, "run_times": ["r²SCAN+rVV10 relaxation of the starting surface in our DFT code, with other functionals' single points (64 atoms): 2,398 s on 16 vCPUs (Intel Xeon).", "r²SCAN+rVV10 relaxations of a gas in our DFT code, with other functionals' single points, 7 runs (1 to 6 atoms): 29 to 2,708 s each on 8 vCPUs (AMD EPYC, AMD EPYC 9755).", "relaxations with the treatment undone, on the learned potential PET-MAD-S (1.6): 19 s on 32 vCPUs (Intel Xeon 6975P-C).", "r²SCAN+rVV10 relaxations of the surfaces that products leave behind, in our DFT code, with other functionals' single points, 3 runs (63 to 70 atoms): 1,122 to 2,986 s each on 32 vCPUs (AMD EPYC 9755, Intel Xeon 6975P-C).", "basin hopping on the learned potentials PET-MAD-XS and PET-MAD-S (1.6), 2 runs (72 atoms): 910 to 1,124 s each on 16 vCPUs (AMD EPYC, Intel Xeon).", "relaxations with a learned potential, and not DFT, 3 runs (72 atoms): 1 to 11 s each on one shared H100.", "r²SCAN+rVV10 relaxations of a coverage's candidates in our DFT code, with other functionals' single points, 3 runs (72 atoms): 1,536 to 9,202 s each on 32 vCPUs (AMD EPYC 9755).", "single point with r²SCAN+rVV10 in our DFT code, 2 runs (64 to 72 atoms): 249 to 411 s each on 16 vCPUs (AMD EPYC 9755, Intel Xeon 6975P-C)."]}